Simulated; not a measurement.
{"material": "amorphous SiO₂/largely crystalline HfO₂ with an oxide layer of 50% Tb and 50% Tm", "family": "dipole layers between amorphous silica and largely crystalline hafnia", "design": {"dopant": "Tb", "codopant": "Tm", "share": 50}, "added_cations_1e14_per_cm2": {"Tb": 3.63, "Tm": 3.63}, "method": "Learned potentials made this structure. NEP89 quenched the two films, and PET-MAD relaxed them, and then, with every mass set to 25 u, melted the middle of the stack at 5000 K, held it at 3200 K for 4.5 ps, cooled it to 1400 K in 9 ps and then to 100 K, and relaxed it. r²SCAN in our DFT code at 500 eV (PAW, Γ point, dipole correction) then relaxed it for up to 12 steps, towards 0.12 eV/Å. Atoms tagged 0 stayed where the potentials put them, and those tagged 2 moved as one body. The undoped stacks' and crystalline oxides' values were calculated beforehand in our DFT code, with the same PAW files. A threshold shift is the vacuum step of a blank, which is the same stack with a layer of HfO₂, less this stack's. The learned potential is poor for open 4f shells, so it melted Y in place of Tb, and only the DFT relaxation tells the two apart. There Tb is trivalent, with its 4f electrons held in the core, so their levels are left out of the gap. The learned potential is poor for open 4f shells, so it melted Lu in place of Tm, and only the DFT relaxation tells the two apart. There Tm is trivalent, with its 4f electrons held in the core, so their levels are left out of the gap.", "check_against_measurements": "This method missed its check: for six elements, differences between mean shifts were 0.32 V off, where 0.25 was allowed and predicting no change gives 0.44. That supports a large change's direction, and not its size. The other quantities are unchecked. No measured shift was compared for Tb. No measured shift was compared for Tm.", "limits": "There is no silicon channel, gate metal or fixed charge, and the layer was put at the interface by hand. The potentials have no explicit long-range electrostatics. PET-MAD's energies favour large dipoles more than r²SCAN's do, so it probably exaggerates differences between layers. The slab's free faces can set its gap. The melt's height is fixed by an assumed volume for each oxide, which the added thickness mostly repeats.", "note": "This is one small glass. Its step scatters from glass to glass by 0.6 to 1.2 V, depending on the layer, so only the mean of many is a prediction. A state's shares are as our DFT code divides it among the atoms, and another division would give other shares.", "caution": "Some of these results are doubtful; see the notes after them.", "zero_of_the_shifts": "The blank only adds HfO₂ to HfO₂, which should shift nothing, yet its vacuum step lies 0.26 ± 0.05 V from that of the stack with no layer, for an unknown cause. So the zero of these shifts is unsure by about that much, and those from the blank were mostly more negative than the measured ones.", "threshold_shift_of_all_cells_V": {"mean": -0.295, "standard_error": 0.077, "cells": 128, "mean_from_the_stack_with_no_layer": -0.03}, "r2SCAN": {"vacuum_step_hafnia_less_silica_eV": -1.026, "slab_gap_eV": 4.204, "highest_filled_state_shares": {"O": 0.95, "Si": 0.0, "Hf": 0.04, "Tb": 0.0, "Tm": 0.01}, "lowest_empty_state_shares": {"O": 0.51, "Si": 0.01, "Hf": 0.36, "Tb": 0.09, "Tm": 0.04}, "threshold_shift_V": -0.835, "largest_force_left_eV_per_angstrom": 0.079, "dopants": {"Tb": {"effective_coordination_number": 5.41, "oxygen_bond_angstrom": 2.314, "share_of_its_oxygens_on_Si": 0.2, "share_of_its_oxygens_on_Hf": 0.84}, "Tm": {"effective_coordination_number": 5.09, "oxygen_bond_angstrom": 2.184, "share_of_its_oxygens_on_Si": 0.29, "share_of_its_oxygens_on_Hf": 0.71}}, "Si_O_Si_bridges": 44, "oxygens_on_one_Si": 8, "O_O_bonds": 0}, "structure_from_the_learned_potentials": {"cell_angstrom": [10.5, 10.5, 29.0], "elements": "O O O O Si O Si O O O O O Si O O Si Si Si O Si Si O O O Si O Si O O Si O O O Si O O O O O Si Si O O Si O O O O O Si Si O O O O O O Si Si O Si O O O Si Si O O Si O O Si O Hf Hf O O O O O O O O O O O O Hf O O Hf Hf O O O Hf Hf O O Hf O Hf Hf O Hf Hf Hf Hf O O Hf O Hf O O O O O O O O O O Hf O O O O Hf Hf Hf Hf O O O O Hf O Hf O O Hf O O O O O O Tb Tb O Tm O O O O O O Tm O Tm Tm Tb Tb", "tags": "01001111001000010100011011110001001000001110110010001011111100011010110121211222221112211222122211121112112111222212111121112122211212222221211111111111111111111111", "positions_angstrom": [[7.958, 3.794, 7.664], [6.044, 8.424, 10.081], [5.118, 6.359, 5.364], [9.864, 5.05, 6.113], [2.875, 9.74, 9.588], [0.733, 2.856, 9.756], [2.982, 4.61, 10.989], [4.568, 7.322, 12.257], [9.252, 0.925, 7.816], [0.346, 1.408, 5.683], [4.429, 4.223, 11.634], [6.62, 9.999, 7.678], [1.799, 3.466, 8.627], [5.679, 4.941, 7.453], [5.818, 0.955, 5.505], [8.549, 7.505, 12.012], [1.825, 1.175, 6.36], [5.79, 7.299, 11.235], [1.164, 7.209, 6.571], [4.845, 2.131, 6.056], [5.746, 4.946, 5.82], [6.321, 3.474, 9.732], [6.867, 3.748, 12.271], [1.703, 10.051, 6.366], [0.848, 1.419, 10.494], [9.578, 8.646, 15.04], [7.553, 3.695, 13.761], [6.071, 5.846, 10.571], [5.318, 7.782, 7.694], [0.31, 5.913, 7.145], [3.46, 8.271, 6.019], [1.868, 4.204, 12.062], [8.858, 8.914, 8.845], [5.643, 9.071, 8.627], [2.796, 8.803, 10.912], [2.117, 8.838, 8.444], [7.311, 4.863, 5.356], [4.976, 3.59, 5.304], [1.847, 2.175, 7.648], [2.095, 8.552, 6.846], [9.635, 7.569, 9.425], [9.409, 6.621, 13.051], [7.678, 0.321, 10.12], [9.296, 1.217, 6.186], [7.245, 5.154, 14.4], [3.072, 3.843, 9.526], [4.357, 10.012, 8.945], [9.771, 6.56, 8.171], [8.685, 9.124, 11.948], [6.4, 3.652, 8.137], [5.002, 7.804, 6.094], [8.697, 2.614, 5.61], [8.653, 6.892, 10.518], [8.28, 0.032, 5.637], [10.232, 0.343, 10.076], [8.465, 1.14, 12.46], [2.68, 6.162, 10.563], [8.948, 0.022, 9.136], [7.674, 10.423, 11.722], [6.978, 7.325, 12.426], [6.719, 10.214, 6.041], [3.318, 1.574, 5.782], [5.481, 2.404, 7.566], [0.59, 1.698, 12.127], [9.738, 1.831, 13.072], [8.514, 4.124, 6.168], [2.252, 0.671, 10.095], [6.064, 8.851, 5.416], [5.947, 4.306, 11.058], [7.097, 2.547, 14.787], [1.253, 4.799, 7.878], [1.911, 7.457, 11.161], [6.328, 2.562, 21.872], [1.511, 8.243, 18.168], [7.793, 2.56, 23.265], [6.142, 9.49, 18.428], [0.024, 4.423, 20.084], [1.075, 6.062, 21.876], [1.076, 9.567, 21.872], [1.078, 2.565, 21.882], [9.051, 9.575, 21.675], [3.839, 7.816, 23.631], [10.412, 9.61, 17.955], [2.224, 10.021, 19.184], [2.556, 4.694, 17.588], [6.646, 4.308, 23.694], [3.802, 9.576, 21.676], [2.587, 7.961, 14.511], [4.974, 2.796, 17.394], [3.838, 4.314, 23.642], [5.215, 7.81, 22.166], [7.798, 6.059, 23.264], [6.815, 7.646, 15.466], [1.401, 7.815, 23.684], [9.054, 2.563, 21.683], [5.209, 0.812, 22.164], [8.956, 2.871, 19.514], [10.201, 5.35, 15.495], [2.501, 2.409, 19.075], [10.46, 0.815, 22.167], [4.897, 0.754, 19.99], [1.925, 1.423, 14.759], [4.241, 9.319, 19.452], [6.651, 7.81, 23.69], [6.259, 6.146, 19.216], [9.969, 10.187, 16.015], [7.798, 9.564, 23.261], [4.43, 2.555, 19.285], [10.117, 1.05, 19.927], [3.703, 8.812, 17.567], [2.548, 6.062, 23.261], [6.325, 9.562, 21.876], [2.546, 2.564, 23.27], [9.085, 4.314, 23.638], [1.573, 8.007, 16.144], [1.394, 0.812, 23.694], [3.785, 2.046, 14.694], [8.321, 0.148, 16.881], [2.725, 7.392, 19.472], [7.548, 1.694, 18.865], [9.085, 0.812, 23.64], [7.915, 4.689, 19.267], [10.242, 2.866, 17.874], [9.47, 6.217, 19.552], [6.642, 0.812, 23.69], [4.481, 8.46, 14.798], [3.836, 0.815, 23.638], [1.397, 4.316, 23.696], [10.463, 7.815, 22.162], [1.136, 1.042, 18.596], [5.545, 8.601, 16.71], [10.462, 4.312, 22.17], [5.27, 7.68, 20.124], [9.052, 6.065, 21.678], [9.09, 7.816, 23.632], [3.805, 6.06, 21.678], [2.547, 9.567, 23.26], [3.803, 2.567, 21.684], [5.21, 4.309, 22.17], [10.5, 7.827, 20.058], [6.326, 6.058, 21.879], [0.667, 4.434, 16.968], [4.897, 4.462, 19.932], [1.607, 3.504, 15.301], [0.514, 7.697, 10.313], [5.526, 6.539, 17.528], [9.255, 3.408, 13.375], [1.361, 0.803, 16.537], [4.823, 0.091, 13.985], [8.305, 9.846, 19.071], [7.907, 7.39, 19.053], [3.69, 4.02, 15.895], [5.714, 10.499, 15.882], [6.234, 10.317, 12.385], [10.275, 1.178, 14.463], [1.633, 7.225, 12.78], [2.514, 10.086, 14.099], [3.526, 5.926, 14.778], [6.732, 1.608, 16.7], [0.361, 6.212, 18.05], [5.513, 6.619, 14.098], [8.683, 6.795, 15.111], [0.582, 5.1, 13.467], [2.51, 5.402, 19.795]]}, "structure_after_r2SCAN": {"cell_angstrom": [10.5, 10.5, 29.0], "elements": "O O O O Si O Si O O O O O Si O O Si Si Si O Si Si O O O Si O Si O O Si O O O Si O O O O O Si Si O O Si O O O O O Si Si O O O O O O Si Si O Si O O O Si Si O O Si O O Si O Hf Hf O O O O O O O O O O O O Hf O O Hf Hf O O O Hf Hf O O Hf O Hf Hf O Hf Hf Hf Hf O O Hf O Hf O O O O O O O O O O Hf O O O O Hf Hf Hf Hf O O O O Hf O Hf O O Hf O O O O O O Tb Tb O Tm O O O O O O Tm O Tm Tm Tb Tb", "tags": "01001111001000010100011011110001001000001110110010001011111100011010110121211222221112211222122211121112112111222212111121112122211212222221211111111111111111111111", "positions_angstrom": [[7.958, 3.794, 7.664], [6.111, 8.505, 10.062], [5.118, 6.359, 5.364], [9.864, 5.05, 6.113], [2.877, 9.772, 9.567], [0.706, 2.87, 9.717], [3.011, 4.64, 10.957], [4.596, 7.409, 12.205], [9.252, 0.925, 7.816], [0.346, 1.408, 5.683], [4.468, 4.281, 11.587], [6.62, 9.999, 7.678], [1.799, 3.466, 8.627], [5.679, 4.941, 7.453], [5.818, 0.955, 5.505], [8.579, 7.631, 11.972], [1.825, 1.175, 6.36], [5.807, 7.373, 11.185], [1.164, 7.209, 6.571], [4.845, 2.131, 6.056], [5.746, 4.946, 5.82], [6.339, 3.52, 9.736], [6.936, 4.045, 12.243], [1.703, 10.051, 6.366], [0.87, 1.437, 10.452], [9.815, 8.94, 14.844], [7.684, 4.007, 13.697], [6.043, 5.949, 10.453], [5.318, 7.782, 7.694], [0.31, 5.913, 7.145], [3.46, 8.271, 6.019], [1.914, 4.22, 12.034], [8.858, 8.914, 8.845], [5.643, 9.071, 8.627], [2.802, 8.848, 10.886], [2.117, 8.838, 8.444], [7.311, 4.863, 5.356], [4.976, 3.59, 5.304], [1.847, 2.175, 7.648], [2.095, 8.552, 6.846], [9.648, 7.578, 9.41], [9.469, 6.825, 13.03], [7.734, 0.43, 10.054], [9.296, 1.217, 6.186], [7.409, 5.446, 14.384], [3.08, 3.836, 9.512], [4.357, 10.012, 8.945], [9.771, 6.56, 8.171], [8.709, 9.247, 11.88], [6.4, 3.652, 8.137], [5.002, 7.804, 6.094], [8.697, 2.614, 5.61], [8.678, 6.929, 10.516], [8.28, 0.032, 5.637], [10.302, 0.314, 10.039], [8.506, 1.314, 12.36], [2.703, 6.186, 10.498], [8.99, 0.02, 9.124], [7.731, 10.562, 11.654], [7.008, 7.415, 12.344], [6.719, 10.214, 6.041], [3.318, 1.574, 5.782], [5.481, 2.404, 7.566], [0.628, 1.781, 12.067], [9.753, 2.062, 12.959], [8.514, 4.124, 6.168], [2.293, 0.722, 10.069], [6.064, 8.851, 5.416], [5.974, 4.435, 11.01], [7.273, 2.835, 14.697], [1.253, 4.799, 7.878], [1.939, 7.487, 11.09], [6.534, 2.992, 21.594], [1.742, 8.651, 17.943], [7.999, 2.989, 22.986], [6.314, 9.929, 18.202], [0.228, 4.817, 19.802], [1.281, 6.492, 21.597], [1.281, 9.996, 21.593], [1.284, 2.995, 21.603], [9.257, 10.005, 21.396], [4.045, 8.246, 23.352], [10.623, 9.985, 17.743], [2.448, 10.446, 18.906], [2.787, 5.022, 17.388], [6.851, 4.737, 23.416], [4.008, 10.006, 21.397], [2.722, 8.206, 14.307], [5.123, 3.116, 17.173], [4.043, 4.744, 23.363], [5.421, 8.24, 21.887], [8.004, 6.489, 22.985], [7.004, 8.084, 15.255], [1.606, 8.245, 23.406], [9.259, 2.993, 21.404], [5.415, 1.242, 21.886], [9.147, 3.246, 19.274], [10.306, 5.621, 15.455], [2.629, 2.79, 18.83], [10.665, 1.245, 21.888], [5.079, 1.198, 19.732], [1.99, 1.726, 14.456], [4.442, 9.743, 19.212], [6.856, 8.24, 23.412], [6.442, 6.519, 18.919], [10.119, 10.495, 15.824], [8.004, 9.994, 22.982], [4.546, 2.973, 19.055], [10.326, 1.431, 19.696], [3.892, 9.154, 17.358], [2.753, 6.492, 22.982], [6.531, 9.991, 21.597], [2.752, 2.993, 22.991], [9.291, 4.744, 23.36], [1.769, 8.299, 15.948], [1.6, 1.242, 23.415], [3.839, 2.348, 14.436], [8.443, 0.359, 16.676], [2.904, 7.848, 19.31], [7.771, 2.043, 18.656], [9.29, 1.241, 23.361], [8.128, 5.08, 19.003], [10.417, 3.161, 17.64], [9.666, 6.617, 19.283], [6.848, 1.242, 23.412], [4.591, 8.759, 14.641], [4.042, 1.245, 23.359], [1.603, 4.746, 23.417], [10.668, 8.245, 21.884], [1.304, 1.417, 18.318], [5.725, 9.012, 16.501], [10.667, 4.742, 21.892], [5.497, 8.076, 19.836], [9.258, 6.495, 21.4], [9.296, 8.246, 23.353], [4.011, 6.49, 21.4], [2.752, 9.997, 22.981], [4.008, 2.997, 21.405], [5.416, 4.738, 21.891], [10.612, 8.276, 19.796], [6.532, 6.488, 21.6], [0.876, 4.749, 16.846], [5.093, 4.882, 19.659], [1.716, 3.825, 15.141], [0.539, 7.71, 10.263], [5.714, 6.86, 17.224], [9.337, 3.666, 13.198], [1.533, 1.126, 16.268], [4.857, 0.385, 13.789], [8.557, 10.169, 18.893], [8.117, 7.749, 18.651], [3.832, 4.277, 15.674], [5.785, 10.866, 15.671], [6.28, 10.456, 12.254], [10.297, 1.525, 14.38], [1.676, 7.3, 12.698], [2.572, 10.361, 13.882], [3.638, 6.206, 14.638], [6.885, 1.873, 16.578], [0.664, 6.592, 17.89], [5.651, 6.901, 14.075], [8.844, 7.135, 15.097], [0.678, 5.299, 13.43], [2.692, 5.829, 19.549]]}, "notes_on_the_results": {"known_limit": "Where our DFT code holds a lanthanide's 4f shell in the core, it uses pslibrary's PAW files with an added f projector. That projector was set by agreement with VASP, so a repeat in VASP isn't wholly independent. "}, "run_times": ["melt and quench of 2 cells with the learned potential PET-MAD, 64 runs (164 atoms): 1,967 to 5,433 s each on 4 vCPUs (AMD EPYC, Intel Xeon).", "r²SCAN relaxation in our DFT code, 128 runs (164 atoms): 155 to 978 s each on 16 vCPUs (AMD EPYC, Intel Xeon).", "HSE06 single point in our DFT code, 4 runs (164 atoms): 608 to 1,750 s each on 16 vCPUs (AMD EPYC, Intel Xeon)."]}